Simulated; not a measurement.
{"series": "Interstitials in the middle of the oxide, in a stack of amorphous HfO₂ between TaN(001) electrodes with 4.8 more O per nm², by the element", "what_changes": "the element", "about": "These values are gathered from the members' own records, and the series may have further members that aren't given here. A pair of members is compared in the methods that have both. The methods disagree on it if two put it in opposite orders, each by more than any stated margin, and it's otherwise too close to tell if one is within that margin. Signs are counted likewise. A percentage is null where the mean size is within the margin. Agreement between methods doesn't show that they're right.", "quantities": [{"quantity": "the formation energy at the electrode's Fermi level, with atoms from their elements, in eV", "methods_and_checks": ["Plane-wave PAW DFT, with waves that fade out about a cutoff of 510 eV and end at 561, a shifted 2×2×1 k-mesh and 0.2 eV of Gaussian smearing, extrapolated to none. The meta-GGA r²SCAN relaxed all the atoms, and so did the screened hybrid HSE06 for a defect that was put over 3.5 Å into the oxide. The other values, with the meta-GGA LAK's and the GGA PBEsol's, are single points on r²SCAN's structures. Each functional's last run had a search for lower electronic states, and a free spin unless a note says otherwise. A hybrid gives the oxide the widest gap of these, and is the least suited to the metal. Against 10 measured barriers for electrons, in stacks with stoichiometric interfaces, HSE06 was 1.34 eV off on average (42% of their size), mostly too low. That failed our check, as it did no better between like cases than predicting no change. Against 8 measured barriers for electrons, in stacks with oxidised interfaces, HSE06 was 0.80 eV off on average (25% of their size), mostly too low. That failed our check, as it did no better between like cases than predicting no change. A defect's shift of the barrier had the measured sign in 9 of 9 cases in HSE06, as a median over sites, though 7 of those medians were under 0.1 eV. No formation energy or size of a shift was checked. The cell is neutral, so any charge on the defect comes from the electrodes, whose Fermi level sets it. Every value is for this cell's 8.0 × 10¹³ defects per cm², with no correction to a lone defect. Inside the oxide that density favours smaller charges, lowers a positive defect's levels and raises a negative one's. No value has vibrations or temperature. "], "members": [{"member": "H, 9.6 Å from the electrode's outer plane at interface 1, in the amorphous HfO₂", "note": "Its charge state is −1 in HSE06, LAK and r²SCAN. In r²SCAN the bonding also changed over 5 Å from the defect (Hf163–O265), which is particular to this model, and the bands' shifts include that dipole.", "HSE06": -0.1, "LAK": -0.25, "r²SCAN": -0.23}, {"member": "O, 9.7 Å from the electrode's outer plane at interface 1, in the amorphous HfO₂", "note": "Its charge state is −2 in HSE06, LAK and r²SCAN. In HSE06 and r²SCAN the bonding also changed over 5 Å from the defect (5 bonds), which is particular to this model, and the bands' shifts include that dipole. By a continuum model that is good to about a factor of two, with a charge of −2 its periodic copies raise the formation energy by roughly 0.2 eV, against a lone defect's between the same electrodes.", "HSE06": -3.41, "LAK": -3.91, "r²SCAN": -3.84}], "agreement": {"margin": 0.05, "all methods": {"on_each_member's_sign": {"agree": 2, "disagree": 0}, "on_each_pair's_order": {"agree": 1, "disagree": 0}}, "LAK against HSE06": {"on_each_member's_sign": {"agree": 2, "disagree": 0}, "on_each_pair's_order": {"agree": 1, "disagree": 0}, "mean_difference": -0.325, "mean_absolute_difference_as_percent_of_the_mean_size": 18.5, "mean_absolute_difference_in_changes_between_members_as_percent_of_their_mean_size": 10.6}, "r²SCAN against HSE06": {"on_each_member's_sign": {"agree": 2, "disagree": 0}, "on_each_pair's_order": {"agree": 1, "disagree": 0}, "mean_difference": -0.28, "mean_absolute_difference_as_percent_of_the_mean_size": 16.0, "mean_absolute_difference_in_changes_between_members_as_percent_of_their_mean_size": 9.1}}}]}